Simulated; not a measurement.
{"formula": "K2Hg2Bi", "space_group": "Immm", "property": "electric field gradients and quadrupole couplings", "method": {"name": "r²SCAN+rVV10", "program": "dft", "known_error": "These runs use's own PAW data, which differ from the ground state's."}, "notes": ["Spin–orbit coupling is left out, which can move the gradients at and beside Hg and Bi. In our tests it moved some heavy elements' by next to nothing, and Bi's in Bi₂Se₃ by over half.", "We haven't compared a gradient at Hg with measurement, so the known error doesn't cover it."], "caution": "Some of these results are doubtful; see the notes after them.", "values": {"sites": {"K": {"Vzz_1e21_V_per_m2": 0.45, "asymmetry": 0.25, "isotope": "39K", "quadrupole_coupling_size_MHz": 0.649, "highest_NQR_line_MHz": 0.328}, "Hg": {"Vzz_1e21_V_per_m2": 38.7, "asymmetry": 0.2, "isotope": "201Hg", "quadrupole_coupling_size_MHz": 362, "highest_NQR_line_MHz": 182}, "Bi": {"Vzz_1e21_V_per_m2": -45.8, "asymmetry": 0.3, "Vzz_axis": "along c", "isotope": "209Bi", "quadrupole_coupling_size_MHz": 467, "highest_NQR_line_MHz": 77.3}}}, "structure": {"cell": {"a": 5.103, "b": 6.783, "c": 9.646}, "sites": [["K", "4i", 0, 0, 0.2999], ["Hg", "4g", 0, 0.2757, 0], ["Bi", "2b", 0, 0.5, 0.5]], "relaxed_in": "r²SCAN+rVV10", "starting_structure": "a calculated one from the Alexandria database"}, "ground_state": {"method": "r²SCAN+rVV10", "program": "dft", "energy_above_hull_meV_per_atom": 13, "magnetic_order": "none"}, "notes_on_the_results": {"notes": ["The gradients are for atoms at rest. Vzz is the tensor's principal value of largest size. A coupling is the size of eQVzz/h, for the isotope's tabulated quadrupole moment Q (Stone, IAEA, INDC(NDS)-0833, 2021, and for Bi arXiv:2503.19488).", "By Löwdin's projections in the DFT code, Bi's p orbital along the axis of Vzz holds 1.57 electrons, and the two across it 1.41 each on average. These counts move charge from anions to cations, so they compare only between sites with like neighbours, and to about 0.03 electron. In our tests an imbalance of under 0.2 electron followed the gradient poorly.", "At K and Hg, a coarser mesh of k-points may change the gradient by up to a quarter, or by 0.04 × 10²¹ V/m² where it is small.", "The remaining notes are on the crystal's structure and ground state.", "Spin–orbit coupling takes the ground state's density of states at the Fermi level from 0.27 to 0.38 per eV per atom."]}, "run_times": {"this_property": ["r²SCAN+rVV10 single point with electric field gradients (5 atoms, 2,400 k-points): 40 s on 4 vCPUs (Intel Xeon).", "r²SCAN+rVV10 single point with electric field gradients on a coarser k-mesh as a check (5 atoms, 1,200 k-points): 51 s on 4 vCPUs (Intel Xeon).", "r²SCAN+rVV10 single point (5 atoms, 576 k-points): 34 s on 4 vCPUs (Intel Xeon).", "Together these used 8.3 vCPU-minutes."]}}